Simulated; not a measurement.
{"formula": "Ni2HfSn", "space_group": "Fm-3m", "property": "relaxed structure and ground state", "method": {"name": "B3LYP", "program": "dft", "in_general": "The crystal is relaxed with density functional theory in a plane-wave PAW code, using B3LYP, a hybrid functional that was fitted to molecules, with a fifth of exact exchange, with spin. DFT starts from a learned potential's guess (PET-MAD or PET-OMat) where that lies near the starting structure, and from the starting structure too where the guess goes far. A few collinear magnetic orders are tried wherever a moment survives, and the relaxation keeps the starting symmetry unless such an order lowers it. All this is at 0 K, for perfectly ordered crystals, without zero-point energy, spin–orbit coupling, a Hubbard U or long-range dispersion forces. Here r²SCAN relaxes each crystal first and searches its magnetic orders. B3LYP then relaxes it again on a coarser k-mesh, and its energy is corrected to the usual mesh by the change that r²SCAN shows between the two. In HSE06, where we tested it, that leaves an error of about 2 meV per atom in an insulator, and up to 20 in a metal. Where both functionals give a crystal no moments and a gap of over 0.15 eV, and r²SCAN shows that the coarser mesh displaces its structure, that is corrected in the same way.", "caveats": ["Elemental Ni's magnetic order and energy are in doubt, since its d orbitals have several states. In our tests in HSE06, a ferromagnet of lower symmetry lay 0.05 eV per atom below the cubic one that was compared."]}, "notes": ["B3LYP began from r²SCAN's result, and ran on a coarser k-mesh. Its energy is corrected to the usual mesh by the change that r²SCAN shows between the two, which in a metal leaves it uncertain by 5 to 20 meV per atom.", "Elemental Ni's magnetic order and energy are in doubt, since its d orbitals have several states. In our tests in HSE06, a ferromagnet of lower symmetry lay 0.05 eV per atom below the cubic one that was compared."], "values": {"volume_Å3_per_atom": 15.68, "density_g_per_cm3": 10.97, "formation_energy_eV_per_atom": -0.47, "band_gap_eV": 0.0, "magnetic_order": "none"}, "structure": {"cell": {"a": 6.307}, "sites": [["Ni", "8c", 0.25, 0.25, 0.25], ["Hf", "4a", 0, 0, 0], ["Sn", "4b", 0.5, 0.5, 0.5]], "relaxed_in": "B3LYP", "starting_structure": "a measured one from the Crystallography Open Database", "before_relaxation": {"space_group": "Fm-3m", "cell": {"a": 6.24}, "sites": [["Ni", "8c", 0.25, 0.25, 0.25], ["Hf", "4a", 0, 0, 0], ["Sn", "4b", 0.5, 0.5, 0.5]]}}, "measured": ["Measured at an unlisted temperature: a = 6.240 Å (Journal of Magnetism and Magnetic Materials 30, 374, 1983; COD 1523151). The relaxed volume is 3.3% larger."], "notes_on_the_results": {"notes": ["Relaxed Ni₂HfSn: space group Fm-3m, 4 atoms in the primitive cell, 15.68 Å³ per atom, 10.97 g/cm³", "Neighbours: Ni has 4 Hf at 2.73 Å, 4 Sn at 2.73 Å and 6 Ni at 3.15 Å. Hf has 8 Ni at 2.73 Å and 6 Sn at 3.15 Å. Sn has 8 Ni at 2.73 Å and 6 Hf at 3.15 Å.", "Formation energy: −0.470 eV per atom, from ferromagnetic fcc Ni (space group Fm-3m), hcp Hf (space group P6_3/mmc) and grey Sn (space group Fd-3m).", "Magnetism: no moments. No lower state with moments came from a search in r²SCAN, or from a start with high spins in B3LYP.", "r²SCAN had relaxed the crystal to 15.09 Å³ per atom.", "Band gap (B3LYP): none, so it is a metal."]}, "run_times": {"this_calculation": ["r²SCAN single point, 6 runs (4 atoms): from 3 s (5×5×5 k-mesh, spin-polarised) to 7 s (15×15×15 k-mesh) on 4 vCPUs (Intel Xeon), summing to 32 s.", "r²SCAN relaxation, 2 runs (4 atoms, 4 steps): 5 s (9×9×9 k-mesh) and 13 s (15×15×15 k-mesh) on 4 vCPUs (Intel Xeon).", "B3LYP single point, 3 runs (4 atoms, 7×7×7 k-mesh): from 34 s to 59 s (spin-polarised) on 16 vCPUs (AMD EPYC), summing to 2.5 min.", "B3LYP relaxation (4 atoms, 7×7×7 k-mesh, 5 steps): 85 s on 16 vCPUs (AMD EPYC).", "Together these used 66 vCPU-minutes."]}}